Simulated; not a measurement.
{"formula": "Sr(O2)Br2", "space_group": "C2/m", "property": "effective masses", "method": {"name": "r²SCAN+rVV10 without spin–orbit coupling or phonons, as the bare bands' conductivity masses, averaged over each edge's carriers at 300 K", "program": "The DFT code and BoltzTraP2 26.3.1"}, "notes": ["The layers lie in the ab plane.", "A carrier's mass is the harmonic mean over directions.", "The distance to the next band is the least at one k-point, among the states within 0.1 eV of the edge.", "The moments are held in their order, which a real crystal may have lost at 300 K. Another order, even of nearly the same energy, can halve or double a heavy mass.", "Values are capped at 50 mₑ. A heavier mass is only rough, and the interpolation's noise can make it far too light.", "The remaining notes are on the crystal's structure and ground state.", "Where the moments lie on non-metals, the gap in r²SCAN+rVV10 can be far narrower than a hybrid functional's.", "r²SCAN+rVV10 can choose the wrong magnetic order, or give one to a crystal that really has none."], "caution": "Some of these results are doubtful; see the notes after them.", "structure": {"cell": {"a": 7.833, "b": 4.558, "c": 8.476, "beta": 98.61}, "sites": [["Sr", "2a", 0, 0, 0], ["Br", "4i", 0.3641, 0, 0.1862], ["O", "4i", 0.0687, 0, 0.476]], "relaxed_in": "r²SCAN+rVV10", "starting_structure": "a calculated one from the Alexandria database"}, "values": {"electron_mass_mₑ": "over 50", "electron_masses_by_direction_mₑ": {"along b": "over 50", "at 15° from a": "over 50", "at 15° from the normal to the ab plane": "over 50"}, "electron_mass_within_layers_mₑ": "over 50", "electron_density_of_states_mass_mₑ": 31, "effective_density_of_conduction_states_at_300_K_per_cm3": 4.3e+21, "distance_to_the_next_conduction_band_of_its_spin_eV": 0.03, "hole_mass_mₑ": "over 50", "hole_masses_by_direction_mₑ": {"at 14° from [10−1]": "over 50", "along b": "over 50", "at 19° from [101]": "over 50"}, "hole_mass_within_layers_mₑ": "over 50", "hole_density_of_states_mass_mₑ": 37, "effective_density_of_valence_states_at_300_K_per_cm3": 5.6e+21, "distance_to_the_next_valence_band_of_its_spin_eV": 0.01}, "ground_state": {"method": "r²SCAN+rVV10", "program": "dft", "energy_above_hull_meV_per_atom": 49, "magnetic_order": "antiferromagnetic"}, "notes_on_the_results": {"notes": ["Electrons: 95 mₑ along b, 260 at 15° from a and 760 at 15° from the normal to the ab plane, with a harmonic mean of 190. Within the layers the mass runs from 95 mₑ along b to 280 along a, with a harmonic mean of 140. Their density-of-states mass, with all bands and valleys, is 31.1 mₑ. At the edge's own wavevector, the next band of its spin lies 0.05 eV higher. Among the states within 0.1 eV of the edge, that vertical distance falls to about 0.03 eV.", "Holes: 98 mₑ at 14° from [10−1], 110 along b and 810 at 19° from [101], with a harmonic mean of 150. Within the layers the mass runs from 110 mₑ along b to 260 along a, with a harmonic mean of 150. Their density-of-states mass, with all bands and valleys, is 36.8 mₑ. At the edge's own wavevector, the next band of its spin lies 0.01 eV lower. Among the states within 0.1 eV of the edge, that vertical distance is no smaller.", "The magnetic cell is twice as large as the crystal's primitive cell. That folds the bands, so the next band can be the same one, brought from another wavevector."], "on_the_method": {"known_error": "We have no test on magnets or on bands as narrow as its electrons' and holes', whose masses depend strongly on the functional, and whose real carriers often hop as small polarons."}}, "run_times": {"this_property": ["r²SCAN+rVV10 single point with band energies, 5 runs (10 atoms, 128 k-points, spin-polarised): from 6 s (bands at 1 k-point) to 45 s (bands at 320 k-points) on 16 vCPUs (Intel Xeon), summing to 2.3 min.", "BoltzTraP2, band interpolation and Boltzmann transport (10 atoms, 14 bands, 107 irreducible k-points): 4 s on 4 vCPUs (Intel Xeon).", "Together these used 37 vCPU-minutes."]}}